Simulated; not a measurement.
{"material": "Mg(0001) on ReB₂(10−10) (rhenium diboride structure)", "family": "metal films on borides", "design": {"metal": "Mg(0001)", "substrate": "ReB2(10-10)"}, "interface": "Mg(0001) on ReB₂(10−10) (rhenium diboride structure)", "metal_structure": "hcp", "model": "A clean film on a clean face, at 0 K. It is strained to a common cell with at least six of its atoms to a layer, and never to a smaller one or a multiple of that, even where the two lattices match, so it usually meets the face at many different sites. The work of adhesion is the work to part them, or twice the metal's surface energy if that is less. The contact angle follows from it by the Young–Dupré equation.", "method": "r²SCAN+rVV10 with PAW at 450 eV, in the DFT code. The learned potential PET-MAD searched for the face's reconstruction and the film's placing, and DFT relaxed the lowest that it found, with the ceramic's lower half held and the film's outer layers rigid. There is no dipole correction. Each material's crystal and surface energy, and an insulator's band edges, were calculated once beforehand, and aren't among this design's timed runs.", "check_against_measurements": {"summary": "The work of adhesion was compared with published wetting, mostly read at second hand (Samsonov 1973, Passerone 2006 and 2007, and others). Nearly all is of liquid drops, whose works were divided by 0.78, the median ratio of the liquids' measured tensions to the calculated surface energies. On 18 pairs, changes were 1.21 J/m² off, against 1.36 for predicting none. All 18 were calculated to wet fully, though 13 were measured at over 90°, perhaps on oxidised faces. Each value is then twice the metal's surface energy, whatever the substrate. With one disputed pair, Cu on TiB₂, the method is no better than predicting no change. The height is unchecked. Those pairs are all on TiB₂, ZrB₂ and HfB₂, so the other borides are unchecked, as are films of Sb, Bi and compounds.", "properties": {"work of adhesion": {"bar": "missed, with an error in a change of 1.21 J/m² where at most 0.45 was allowed, and 55% of signs right where 80% were needed", "least_change_taken_as_resolved": "1.3 J/m²"}}}, "work_of_adhesion_J_per_m2": 1.33, "work_to_part_J_per_m2": 3.15, "work_to_part_before_sides_relax_J_per_m2": 3.51, "work_to_part_by_PET_MAD_J_per_m2": 2.68, "given_back_as_sides_relax_J_per_m2": {"film": 0.25, "ceramic": 0.11}, "contact_angle_degrees": 0, "metal_surface_energy_J_per_m2": 0.66, "ceramic_surface_energy_mean_of_both_faces_J_per_m2": 3.74, "first_layer_above_highest_ceramic_atom_angstrom": 1.97, "first_layer_to_nearest_ceramic_atom": {"Mg–Re": {"least_angstrom": 2.75, "mean_angstrom": 2.84, "film_atoms": 10, "film_atoms_near_the_least": 10, "near_means_within_angstrom": 0.35}, "Mg–B": {"least_angstrom": 2.36, "mean_angstrom": 2.55, "film_atoms": 10, "film_atoms_near_the_least": 9, "near_means_within_angstrom": 0.35}}, "in_the_top_angstrom_of_a_cell_of_the_bare_face": "2 Re and 4 B", "area_angstrom2": 86.4, "film_principal_strains": [0.0403, -0.0537], "angle_as_laid_between_film_shortest_in_plane_bond_and_face_shortest_repeat_degrees": 13.2, "k_mesh": [4, 3, 1], "crystals": ["ReB₂ is indexed in P63/mmc, with a = 2.897 Å, c = 7.457 Å, as DFT relaxed it. It started from the Crystallography Open Database's entry 2310090, which PET-MAD relaxed first."], "structure_relaxed_by_PET_MAD": {"cell_angstrom": [[2.897, 7.457, 0.0], [-8.692, 7.457, 0.0], [0.0, 0.0, 28.992]], "elements": ["Re", "Re", "Re", "Re", "B", "B", "B", "B", "B", "B", "B", "B", "Re", "Re", "Re", "Re", "B", "B", "B", "B", "B", "B", "B", "B", "Re", "Re", "Re", "Re", "B", "B", "B", "B", "B", "B", "B", "B", "Re", "Re", "Re", "Re", "B", "B", "B", "B", "B", "B", "B", "B", "Re", "Re", "Re", "Re", "B", "B", "B", "B", "B", "B", "B", "B", "Re", "Re", "Re", "Re", "B", "B", "B", "B", "B", "B", "B", "B", "Re", "Re", "Re", "Re", "B", "B", "B", "B", "B", "B", "B", "B", "Re", "Re", "Re", "Re", "B", "B", "B", "B", "B", "B", "B", "B", "Mg", "Mg", "Mg", "Mg", "Mg", "Mg", "Mg", "Mg", "Mg", "Mg", "Mg", "Mg", "Mg", "Mg", "Mg", "Mg", "Mg", "Mg", "Mg", "Mg", "Mg", "Mg", "Mg", "Mg", "Mg", "Mg", "Mg", "Mg", "Mg", "Mg", "Mg", "Mg", "Mg", "Mg", "Mg", "Mg", "Mg", "Mg", "Mg", "Mg"], "positions_angstrom": [[-5.793, 9.321, 5.502], [-2.896, 9.321, 5.502], [0.001, 1.864, 5.502], [0.001, 9.321, 5.502], [-5.793, 11.529, 5.5], [-2.896, 11.529, 5.5], [0.002, 4.072, 5.5], [-2.896, 4.072, 5.5], [-5.793, 14.57, 5.502], [-5.793, 7.113, 5.502], [0.001, 7.113, 5.502], [-2.896, 7.113, 5.502], [-4.345, 13.049, 6.213], [-4.345, 5.592, 6.213], [1.45, 5.592, 6.213], [-1.448, 5.592, 6.213], [-4.345, 10.831, 6.113], [-1.447, 10.831, 6.113], [-7.242, 10.831, 6.113], [-1.447, 3.374, 6.113], [-4.345, 7.811, 6.113], [-1.447, 7.811, 6.113], [-7.242, 7.811, 6.113], [1.45, 7.811, 6.113], [-4.346, 9.321, 7.865], [-1.448, 9.321, 7.865], [-7.243, 9.321, 7.865], [-1.448, 1.864, 7.865], [-4.346, 11.536, 7.872], [-4.346, 4.079, 7.872], [1.449, 4.079, 7.872], [-1.448, 4.079, 7.872], [-7.243, 7.106, 7.872], [-4.346, 7.106, 7.872], [1.449, 7.106, 7.872], [-1.448, 7.106, 7.872], [-5.794, 13.05, 8.704], [-5.794, 5.593, 8.704], [-0.0, 5.593, 8.704], [-2.897, 5.593, 8.704], [-5.794, 10.827, 8.704], [-2.897, 10.827, 8.704], [-0.0, 3.37, 8.704], [-2.897, 3.37, 8.704], [-5.794, 7.816, 8.704], [-2.897, 7.815, 8.704], [-0.0, 0.358, 8.704], [0.0, 7.815, 8.704], [-5.792, 9.319, 10.394], [-2.893, 9.319, 10.406], [-0.001, 1.863, 10.408], [0.001, 9.32, 10.416], [-5.795, 11.54, 10.379], [-2.891, 11.54, 10.38], [-0.005, 4.084, 10.386], [-2.894, 4.084, 10.387], [-5.8, 14.558, 10.38], [-5.794, 7.102, 10.379], [-0.001, 7.101, 10.387], [-2.892, 7.1, 10.386], [-4.346, 13.046, 11.201], [-4.341, 5.59, 11.215], [1.445, 5.591, 11.216], [-1.446, 5.589, 11.229], [-4.34, 10.832, 11.199], [-1.442, 10.83, 11.221], [-7.245, 10.832, 11.206], [-1.45, 3.369, 11.234], [-4.344, 7.809, 11.206], [-1.445, 7.814, 11.231], [-7.249, 7.808, 11.2], [1.444, 7.813, 11.228], [-4.337, 9.318, 12.909], [-1.439, 9.325, 12.946], [-7.249, 9.318, 12.904], [-1.447, 1.854, 12.961], [-4.332, 11.548, 12.87], [-4.33, 4.095, 12.893], [1.446, 4.078, 12.883], [-1.451, 4.08, 12.911], [-7.254, 7.088, 12.872], [-4.343, 7.099, 12.882], [1.442, 7.087, 12.898], [-1.438, 7.101, 12.909], [-5.791, 13.026, 13.641], [-5.795, 5.605, 13.649], [0.007, 5.573, 13.661], [-2.896, 5.609, 13.665], [-5.76, 10.838, 13.571], [-2.882, 10.877, 13.605], [0.018, 3.386, 13.679], [-2.902, 3.421, 13.697], [-5.829, 7.793, 13.571], [-2.911, 7.801, 13.659], [-0.003, 0.29, 13.626], [0.003, 7.766, 13.705], [-6.769, 11.324, 15.641], [-7.376, 14.143, 15.791], [-10.405, 14.478, 15.699], [-5.541, 16.461, 15.605], [-8.758, 16.805, 15.657], [-12.188, 17.401, 15.684], [-6.995, 19.132, 15.715], [-10.082, 19.457, 15.789], [-4.366, 13.317, 15.972], [-10.448, 22.259, 15.558], [-4.659, 11.279, 18.326], [-5.805, 14.289, 18.41], [-8.989, 14.977, 18.346], [-3.696, 16.463, 18.083], [-6.971, 17.225, 18.253], [-10.168, 17.914, 18.328], [-7.875, 12.024, 18.352], [-8.175, 20.202, 18.356], [-11.281, 20.936, 18.406], [-12.159, 15.701, 18.271], [-6.434, 10.892, 20.929], [-7.593, 13.874, 20.929], [-10.78, 14.62, 20.929], [-5.565, 16.112, 20.929], [-8.752, 16.857, 20.929], [-11.939, 17.603, 20.929], [-6.724, 19.094, 20.929], [-9.911, 19.84, 20.929], [-4.406, 13.129, 20.929], [-11.07, 22.823, 20.929], [-4.696, 11.389, 23.492], [-5.855, 14.372, 23.492], [-9.042, 15.117, 23.492], [-3.826, 16.609, 23.492], [-7.014, 17.354, 23.492], [-10.2, 18.1, 23.492], [-7.883, 12.135, 23.492], [-8.172, 20.337, 23.492], [-11.359, 21.083, 23.492], [-12.228, 15.863, 23.492]]}, "structure_relaxed_by_DFT": {"cell_angstrom": [[2.897, 7.457, 0.0], [-8.692, 7.457, 0.0], [0.0, 0.0, 28.992]], "elements": ["Re", "Re", "Re", "Re", "B", "B", "B", "B", "B", "B", "B", "B", "Re", "Re", "Re", "Re", "B", "B", "B", "B", "B", "B", "B", "B", "Re", "Re", "Re", "Re", "B", "B", "B", "B", "B", "B", "B", "B", "Re", "Re", "Re", "Re", "B", "B", "B", "B", "B", "B", "B", "B", "Re", "Re", "Re", "Re", "B", "B", "B", "B", "B", "B", "B", "B", "Re", "Re", "Re", "Re", "B", "B", "B", "B", "B", "B", "B", "B", "Re", "Re", "Re", "Re", "B", "B", "B", "B", "B", "B", "B", "B", "Re", "Re", "Re", "Re", "B", "B", "B", "B", "B", "B", "B", "B", "Mg", "Mg", "Mg", "Mg", "Mg", "Mg", "Mg", "Mg", "Mg", "Mg", "Mg", "Mg", "Mg", "Mg", "Mg", "Mg", "Mg", "Mg", "Mg", "Mg", "Mg", "Mg", "Mg", "Mg", "Mg", "Mg", "Mg", "Mg", "Mg", "Mg", "Mg", "Mg", "Mg", "Mg", "Mg", "Mg", "Mg", "Mg", "Mg", "Mg"], "positions_angstrom": [[-5.793, 9.321, 5.502], [-2.896, 9.321, 5.502], [0.001, 1.864, 5.502], [0.001, 9.321, 5.502], [-5.793, 11.529, 5.5], [-2.896, 11.529, 5.5], [0.002, 4.072, 5.5], [-2.896, 4.072, 5.5], [-5.793, 14.57, 5.502], [-5.793, 7.113, 5.502], [0.001, 7.113, 5.502], [-2.896, 7.113, 5.502], [-4.345, 13.049, 6.213], [-4.345, 5.592, 6.213], [1.45, 5.592, 6.213], [-1.448, 5.592, 6.213], [-4.345, 10.831, 6.113], [-1.447, 10.831, 6.113], [-7.242, 10.831, 6.113], [-1.447, 3.374, 6.113], [-4.345, 7.811, 6.113], [-1.447, 7.811, 6.113], [-7.242, 7.811, 6.113], [1.45, 7.811, 6.113], [-4.346, 9.321, 7.865], [-1.448, 9.321, 7.865], [-7.243, 9.321, 7.865], [-1.448, 1.864, 7.865], [-4.346, 11.536, 7.872], [-4.346, 4.079, 7.872], [1.449, 4.079, 7.872], [-1.448, 4.079, 7.872], [-7.243, 7.106, 7.872], [-4.346, 7.106, 7.872], [1.449, 7.106, 7.872], [-1.448, 7.106, 7.872], [-5.794, 13.05, 8.704], [-5.794, 5.593, 8.704], [0.0, 5.593, 8.704], [-2.897, 5.593, 8.704], [-5.794, 10.827, 8.704], [-2.897, 10.827, 8.704], [0.0, 3.37, 8.704], [-2.897, 3.37, 8.704], [-5.794, 7.816, 8.704], [-2.897, 7.815, 8.704], [0.0, 0.358, 8.704], [0.0, 7.815, 8.704], [-5.793, 9.32, 10.415], [-2.892, 9.32, 10.421], [-0.002, 1.862, 10.424], [0.002, 9.32, 10.43], [-5.794, 11.544, 10.377], [-2.89, 11.544, 10.378], [-0.006, 4.086, 10.383], [-2.892, 4.086, 10.385], [-5.799, 14.553, 10.38], [-5.792, 7.096, 10.376], [-0.0, 7.097, 10.385], [-2.888, 7.096, 10.382], [-4.344, 13.047, 11.211], [-4.338, 5.593, 11.22], [1.444, 5.59, 11.222], [-1.446, 5.59, 11.237], [-4.339, 10.83, 11.207], [-1.442, 10.829, 11.224], [-7.244, 10.828, 11.209], [-1.449, 3.369, 11.237], [-4.342, 7.81, 11.207], [-1.444, 7.813, 11.233], [-7.245, 7.808, 11.208], [1.447, 7.811, 11.23], [-4.338, 9.316, 12.918], [-1.436, 9.324, 12.937], [-7.247, 9.32, 12.914], [-1.449, 1.855, 12.949], [-4.329, 11.551, 12.894], [-4.326, 4.094, 12.907], [1.442, 4.081, 12.892], [-1.447, 4.079, 12.925], [-7.252, 7.087, 12.899], [-4.334, 7.093, 12.886], [1.435, 7.086, 12.914], [-1.438, 7.1, 12.921], [-5.796, 13.027, 13.612], [-5.79, 5.604, 13.622], [0.004, 5.572, 13.638], [-2.892, 5.609, 13.646], [-5.766, 10.842, 13.581], [-2.876, 10.869, 13.615], [0.019, 3.38, 13.69], [-2.896, 3.408, 13.702], [-5.815, 7.791, 13.574], [-2.904, 7.806, 13.664], [-0.004, 0.3, 13.622], [-0.001, 7.779, 13.714], [-6.817, 11.361, 15.624], [-7.364, 14.217, 15.738], [-10.366, 14.514, 15.672], [-5.53, 16.475, 15.596], [-8.759, 16.816, 15.637], [-12.358, 17.488, 15.682], [-7.037, 19.126, 15.688], [-10.119, 19.381, 15.723], [-4.371, 13.392, 15.948], [-10.386, 22.231, 15.541], [-4.692, 11.324, 18.32], [-5.822, 14.321, 18.405], [-9.0, 15.012, 18.35], [-3.712, 16.49, 18.113], [-6.99, 17.269, 18.259], [-10.178, 17.947, 18.322], [-7.905, 12.082, 18.338], [-8.192, 20.247, 18.328], [-11.283, 20.948, 18.392], [-12.171, 15.738, 18.274], [-6.448, 10.899, 20.884], [-7.607, 13.882, 20.884], [-10.794, 14.627, 20.884], [-5.578, 16.119, 20.884], [-8.766, 16.864, 20.884], [-11.952, 17.61, 20.884], [-6.737, 19.101, 20.884], [-9.924, 19.847, 20.884], [-4.42, 13.136, 20.884], [-11.083, 22.83, 20.884], [-4.709, 11.396, 23.447], [-5.868, 14.379, 23.447], [-9.055, 15.124, 23.447], [-3.84, 16.616, 23.447], [-7.027, 17.361, 23.447], [-10.214, 18.107, 23.447], [-7.896, 12.142, 23.447], [-8.186, 20.344, 23.447], [-11.373, 21.09, 23.447], [-12.242, 15.87, 23.447]]}, "work_of_adhesion_is_capped": "The calculated work to part is larger than the metal's own work of cohesion, so the work of adhesion is the latter. The work to part is the interface's, and a margin of under about 0.1 J/m² doesn't settle which would break first.", "run_times": ["search of a film's placings with PET-MAD (136 atoms): 116 s on 16 vCPUs (AMD EPYC).", "r²SCAN+rVV10 relaxation of a slab, 5 runs (40 to 136 atoms): 22 to 273 s each on 16 vCPUs (AMD EPYC)."]}